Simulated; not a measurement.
{"formula": "Tl2AuSbBr6", "space_group": "P1", "property": "Mössbauer parameters", "of": {"nucleus": "121Sb"}, "method": {"name": "r²SCAN+rVV10", "program": "dft", "known_error": "In our tests its isomer shifts missed 16 measured ones by 0.5 mm/s on average, and its quadrupole couplings missed 83 measured ones of various elements, three of them Sb's, by 10% in the median."}, "notes": ["The parameters are for atoms at rest. Velocities are for the γ ray of 37.13 keV. The coupling is eQVzz, for the ground level's tabulated quadrupole moment Q of −543 mb (Stone, IAEA, INDC(NDS)-0833, 2021).", "The isomer shift is against InSb, from the density at the nucleus by a straight line that is fitted to the measured shifts of 16 sites. In our tests that line put InSb itself at +0.47 mm/s, and not at zero. How well it ranks similar crystals hasn't been tested.", "Spin–orbit coupling is left out, which can move the gradients at and beside Tl, Au and Sb. In our tests it moved some heavy elements' by next to nothing, and Bi's in Bi₂Se₃ by over half.", "Where the asymmetry is near 1, the signs and Vzz's axis say little.", "The remaining notes are on the crystal's structure and ground state.", "In our tests on compounds of Rh, Ir, Pd, Pt or Au with oxygen or a halogen, the gap in r²SCAN+rVV10 was typically 30 to 50% narrower than HSE06's, which may itself be too wide.", "With spin–orbit coupling a gap in r²SCAN+rVV10 is usually too narrow, so it needn't be nearer the real one than the gap without."], "caution": "The crystal's structure or ground state is in some doubt; see the notes after the results.", "values": {"sites": {"Sb": {"isomer_shift_mm_per_s": -9.28, "quadrupole_coupling_mm_per_s": -0.7, "Vzz_1e21_V_per_m2": 1.6, "asymmetry": 0.83, "Vzz_axis": "at 61° to its shortest bond (to Br)"}}}, "structure": {"cell": {"a": 7.699, "b": 7.797, "c": 7.794, "alpha": 94.93, "beta": 116.72, "gamma": 120.51}, "sites": [["Tl", "1a", 0, 0, 0], ["Tl", "1a", 0.0387, 0.6407, 0.5052], ["Au", "1a", 0.3134, 0.1243, 0.8027], ["Sb", "1a", 0.4879, 0.8208, 0.2533], ["Br", "1a", 0.017, 0.1781, 0.588], ["Br", "1a", 0.0163, 0.573, 0.9258], ["Br", "1a", 0.4125, 0.0729, 0.4403], ["Br", "1a", 0.4393, 0.5838, 0.4782], ["Br", "1a", 0.6472, 0.1215, 0.0435], ["Br", "1a", 0.6377, 0.6262, 0.0942]], "relaxed_in": "r²SCAN+rVV10", "starting_structure": "a calculated one from the Alexandria database"}, "ground_state": {"method": "r²SCAN+rVV10", "program": "dft", "energy_above_hull_meV_per_atom": 50, "magnetic_order": "none"}, "notes_on_the_results": {"notes": ["By Löwdin's projections, Sb's valence shell holds 1.96 s and 2.15 p electrons, of which the p orbital along the axis of Vzz holds 0.71 electrons, and the two across it 0.72 each on average. These counts move charge from anions to cations, so they compare only between sites with like neighbours, and to about 0.03 electron. In our tests an imbalance of under 0.2 electron followed the gradient poorly. In a few test crystals an s electron was worth about −19 mm/s of shift, and a p electron +1.", "The remaining notes are on the crystal's structure and ground state.", "The crystal's relaxation moved far from the starting structure.", "The crystal's strongest bonds, judged by their lengths, formed layers before its relaxation, and now form a three-dimensional network."]}, "run_times": {"this_property": ["r²SCAN+rVV10 single point with electric field gradients (10 atoms, 5×5×5 k-mesh): 20 s on 16 vCPUs (Intel Xeon).", "r²SCAN+rVV10 single point (10 atoms, 5×5×5 k-mesh): 38 s on 16 vCPUs (Intel Xeon).", "Together these used 15 vCPU-minutes."]}}